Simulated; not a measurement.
{"title": "Later ligand exchange, on amorphous InGaZnO₄ with 6.9 OH per nm²: first TaCl₅ binds at O–H and loses Cl as HCl; and in this step the grafted group loses Cl as HCl to another O–H", "sort": "later ligand exchange", "process": "Steps of this sort occur in a precursor's half-cycle of atomic layer deposition. These molecules and this surface are one of many combinations that were calculated for comparison, and need not be a working process.", "equation": "O–H* + O–TaCl₄* → (O)₂TaCl₃* + HCl", "notation": "A star marks what is bound to the surface. The atoms before a grafted atom count the surface's hydrogens that its ligands have taken, and it may be bonded to more.", "surface": "amorphous InGaZnO₄ with 6.9 OH per nm², carrying the product of O–H* + TaCl₅ → O–TaCl₄* + HCl. Its Ta atom is bonded to one O and one OH of the face's own", "molecules": ["TaCl₅, tantalum pentachloride", "HCl, hydrogen chloride"], "series": [{"series": "on several surfaces: first TaCl₅ binds at X–H and loses Cl as HCl; and in this step the grafted group loses Cl as HCl to another X–H", "what_changes": "the surface", "here": "amorphous InGaZnO₄ with 6.9 OH per nm²"}, {"series": "on amorphous InGaZnO₄ with 6.9 OH per nm²: first MCl₅ binds at O–H and loses Cl as HCl; and in this step the grafted group loses Cl as HCl to another O–H", "what_changes": "the central atom M", "here": "Ta"}, {"series": "on amorphous InGaZnO₄ with 6.9 OH per nm²: first TaL₅ binds at O–H and loses L as HL; and in this step the grafted group loses L as HL to another O–H", "what_changes": "the ligand L", "here": "Cl"}, {"series": "on amorphous InGaZnO₄ with 6.9 OH per nm²: TaCl₅ loses one Cl after another, the first as it arrives from the gas", "what_changes": "the number of ligands already lost", "here": 1}], "method": {"slab": "The slab was cut from a glass that the learned potential PET-MAD-S 1.6 quenched from the melt, and that r²SCAN+rVV10 relaxed to zero stress. Its lower part is held, and carries three split water molecules. That potential placed the water, and annealed the slab, and r²SCAN+rVV10 then chose among several forms. This is one patch of 1.2 nm² of one glass, whose sites differ from each other and from other patches'. For this record DFT relaxed all but the 49 held atoms of the slab's 109 (Ga₁₂In₁₂TaZn₁₂H₁₃O₅₅Cl₄), in a periodic cell of 10.83 by 10.76 Å at 88° (1.16 nm²) that is 27.5 Å high. Any DFT that went into making the slab beforehand, as for its lattice constants, was done in our DFT code, another plane-wave PAW code.", "dft": "Plane-wave PAW DFT in VASP 6.6.1, with a cutoff of 500 eV, the Γ point alone, Gaussian smearing of 0.01 eV and a dipole correction. Each gas is one molecule in a box, at the same cutoff. The PAW datasets are VASP's Cl_h, Ga_d, H_GW, In_d, O_GW_new, Ta_sv_GW and Zn_GW, whose projectors are applied in real space on slabs. Structures were converged on r²SCAN+rVV10's own forces, to 0.03 eV/Å unless a doubt says otherwise, by our optimiser, in which a learned potential only chooses the next point. Each energy is then a single point from a fresh start, with its total moment held at a whole number. Where a closed shell on a slab had orbitals that polarise easily, or a narrow gap, a start with opposed moments was tried too, and a triplet if that won, if the gap was narrow or, in r²SCAN+rVV10, if one atom had filled and empty levels close together. A molecule with a small gap was tried at other total moments. Other methods began from r²SCAN+rVV10's moments, and on a slab kept an open shell's total. The lowest state is given, and that search can miss a lower one. The values in HSE06-D3(BJ), rev-vdW-DF2 and RPBE are such single points on r²SCAN+rVV10's structures, and not those methods' own minima or saddles. RPBE has no dispersion term, so can put a state that dispersion binds, as it does a large adsorbed molecule, far too high. Short launches in RPBE start each run, seed its spins, and print the charges of r²SCAN+rVV10's orbitals, which they then hold still. Their energies and forces, of which VASP can warn, aren't used.", "search": "Paths were searched with the potential PET-MAD (PET-MAD-S 1.6, learned from r²SCAN without spin), with D3(BJ) added. From 18 choices of reacting atoms it relaxed 236 poses with the bonds half made, tried to climb from 35 of them to saddles, and drove the bonds from 20 other starts, and found 5 paths, repeats included. The choices were of these sorts: at an OH bonded to one Ga and one Ta, with that group's own hydrogen; at an OH bonded to two Zn, with that group's own hydrogen; at an OH bonded to one Ga and one In, with that group's own hydrogen; at an O atom bonded to two Ga and one Zn, with the proton of a neighbour, an OH bonded to two Zn; at an O atom bonded to one Ga, one In and one Zn, with the proton of a neighbour, an OH bonded to two Zn. A second learned potential made 189 further searches for saddles. 5 of the lowest paths were then tried in DFT. The record gives one that runs downhill from the gas if there is one, and otherwise the lowest, preferring those without side reactions. Each saddle has a negative curvature in DFT, and was followed down on both sides. A lower path, or another reaction altogether, may exist.", "zero_point_terms": "They are harmonic, from the vibrations of 9 atoms at and around the reacting bonds, with all the others held. Each is for r²SCAN+rVV10's own states, and needn't suit a method whose value is between others. DFT's are from central differences of 0.03 Å, which soften the turning of an X–H, so that a free H₂'s or HF's reads up to about 200i cm⁻¹. "}, "known_errors": ["This sort of step missed our check against measurements. Against 4 measured apparent activation energies, of silanes with silica's OH and of water with Al–CH₃, with zero-point terms added, r²SCAN+rVV10 was off by 0.27 eV on average (31% of their mean size), and too low in 2. On the same structures the error was 0.26 eV (30%) in HSE06-D3(BJ), 0.28 eV (33%) in rev-vdW-DF2, 0.48 eV (56%) in RPBE. Of 5 differences over 0.3 eV between those cases, r²SCAN+rVV10 had the right sign in 3, and was off by 0.45 eV (55%) on average. One reference was measured in supercritical CO₂, and one is our slope through two measured rates. No barrier of a metal precursor, or on a nitride, was checked. As a rough test of energies, one molecule's ligand exchanges in r²SCAN+rVV10 released this share of a whole cycle's measured heat, which includes the film's condensation: 72% for Al₂O₃. These checks, and any counts of repeated searches, are from calculations in our DFT code, another code. On our DFT code's structures for 81 cases, VASP's barriers and energies differed from that code's by a mean 0.016 eV in r²SCAN+rVV10 (1.4% of their mean size), by 0.009 eV or less in HSE06-D3(BJ) and RPBE (under 1%), and by 0.031 eV in rev-vdW-DF2 (3%). In the 38 quickest of 64 cases that were repeated whole, r²SCAN+rVV10's values differed by a median 0.013 eV (1%). But three of those searches ended with another path or site, and had values up to fourfold, or 1.5 eV, apart.", "In 97 random steps of this kind, searched with one potential, a second search with twice the tries found a path more than 0.1 eV lower, or one with no barrier, in 16, where barriers averaged 0.9 eV. Three slower ones hadn't ended, and neither search can find a mechanism that wasn't among its routes.", "In our DFT code, a finer k-mesh moved barriers and reaction energies by under 0.01 eV on average (under 1%), and by 0.17 eV at most.", "Energies are electronic ones, extrapolated to no smearing, with no zero-point, thermal or entropy terms and no spin–orbit coupling. They hold for this slab and coverage, and the slab's size wasn't varied for this case."], "doubts": ["Some of these results are doubtful; see the notes after them."], "reacting_bonds": {"site_and_mechanism": "at an OH bonded to one Ga and one Ta, with that group's own hydrogen", "bonds_to_form": ["H101–Cl106"], "bonds_to_break": ["O97–H101"], "bonds_free_to_break_or_stay": ["Ta105–Cl106"]}, "outcome": "One saddle was found on the path. The path's largest rise is from the surface before the step to the products apart.", "values": [{"quantity": "barrier", "definition": "The energy of the saddle less that of the surface before the step.", "eV": {"r²SCAN+rVV10": 0.82, "HSE06-D3(BJ)": 0.81, "rev-vdW-DF2": 0.77, "RPBE": 0.7}, "agreement": "The slab's 3 methods with dispersion span 0.05 eV, or 6% of r²SCAN+rVV10's value.", "zero_point_term_to_add_eV": {"r²SCAN+rVV10": -0.15}}, {"quantity": "reverse barrier", "definition": "The energy of the saddle less that of the path's end.", "eV": {"r²SCAN+rVV10": 0.09, "HSE06-D3(BJ)": 0.17, "rev-vdW-DF2": 0.13, "RPBE": 0.27}, "agreement": "The slab's 3 methods with dispersion span 0.08 eV.", "zero_point_term_to_add_eV": {"r²SCAN+rVV10": -0.04}}, {"quantity": "largest rise", "definition": "Each method's own largest rise from one state to a later one, between the reactants and the products, among the states that it calculated. In r²SCAN+rVV10 it's from the surface before the step to the products apart.", "eV": {"r²SCAN+rVV10": 0.95, "HSE06-D3(BJ)": 0.88, "rev-vdW-DF2": 0.81, "RPBE": 0.7}, "agreement": "The slab's 3 methods with dispersion span 0.14 eV, or 15% of r²SCAN+rVV10's value.", "zero_point_term_to_add_eV": {"r²SCAN+rVV10": -0.15}}, {"quantity": "reaction energy", "definition": "The energy of the products apart less that of the surface before the step. It's negative where the step releases energy. The surface after was relaxed from this path's end, and may not be in its lowest form.", "eV": {"r²SCAN+rVV10": 0.95, "HSE06-D3(BJ)": 0.88, "rev-vdW-DF2": 0.81, "RPBE": 0.16}, "agreement": "The slab's 3 methods with dispersion agree on the sign, and span 0.14 eV, or 15% of r²SCAN+rVV10's value. RPBE, without dispersion, has the same sign as r²SCAN+rVV10.", "zero_point_term_to_add_eV": {"r²SCAN+rVV10": -0.15}}, {"quantity": "reaction energy before anything leaves", "definition": "The energy of the path's end less that of the surface before the step.", "eV": {"r²SCAN+rVV10": 0.72, "HSE06-D3(BJ)": 0.63, "rev-vdW-DF2": 0.64, "RPBE": 0.43}, "agreement": "The slab's 3 methods with dispersion agree on the sign, and span 0.09 eV, or 12% of r²SCAN+rVV10's value. RPBE, without dispersion, has the same sign as r²SCAN+rVV10.", "zero_point_term_to_add_eV": {"r²SCAN+rVV10": -0.11}}, {"quantity": "desorption energy of what leaves", "definition": "The energy of the products apart less that of the path's end. It includes the surface's relaxation afterwards, and no barrier to it was searched for.", "eV": {"r²SCAN+rVV10": 0.23, "HSE06-D3(BJ)": 0.25, "rev-vdW-DF2": 0.17, "RPBE": -0.27}, "agreement": "The slab's 3 methods with dispersion agree on the sign, and span 0.08 eV, or 35% of r²SCAN+rVV10's value. RPBE, without dispersion, has the opposite sign to r²SCAN+rVV10.", "zero_point_term_to_add_eV": {"r²SCAN+rVV10": -0.04}}], "rate_constants": {"about": "log₁₀ of rates in s⁻¹ over one saddle at one site, by harmonic transition-state theory. Each takes its method's energies, and r²SCAN+rVV10's quantum vibrations of the atoms that the zero-point terms cover, with those under 50 cm⁻¹ raised to that. The spread is that of the methods with dispersion. It isn't the whole error, since tunnelling, other paths, anharmonic motion and the other atoms' entropy are left out. None is given where a barrier is too low for the theory, or from a molecule that the method binds by under 3kT. They haven't been checked against measurements, and aren't rates of growth or etching.", "tables": [{"of": "From the surface before the step over the saddle. The products lie above this saddle, so the whole step can be far slower.", "rates": [{"celsius": 100, "log10_per_second": {"r²SCAN+rVV10": 4.1, "HSE06-D3(BJ)": 4.2, "rev-vdW-DF2": 4.7, "RPBE": 5.7}, "spread_in_decades": 0.6}, {"celsius": 200, "log10_per_second": {"r²SCAN+rVV10": 6.0, "HSE06-D3(BJ)": 6.1, "rev-vdW-DF2": 6.5, "RPBE": 7.3}, "spread_in_decades": 0.5}, {"celsius": 300, "log10_per_second": {"r²SCAN+rVV10": 7.3, "HSE06-D3(BJ)": 7.4, "rev-vdW-DF2": 7.7, "RPBE": 8.3}, "spread_in_decades": 0.4}, {"celsius": 400, "log10_per_second": {"r²SCAN+rVV10": 8.2, "HSE06-D3(BJ)": 8.3, "rev-vdW-DF2": 8.6, "RPBE": 9.1}, "spread_in_decades": 0.4}]}, {"of": "Backwards from the path's end over the saddle. The molecule can desorb instead, so this doesn't rank gases by how readily they react.", "rates": [{"celsius": 100, "log10_per_second": {"r²SCAN+rVV10": 11.3, "HSE06-D3(BJ)": 10.2, "rev-vdW-DF2": 10.9, "RPBE": null}, "spread_in_decades": 1.1}, {"celsius": 200, "log10_per_second": {"r²SCAN+rVV10": 11.5, "HSE06-D3(BJ)": 10.6, "rev-vdW-DF2": 11.1, "RPBE": null}, "spread_in_decades": 0.9}, {"celsius": 300, "log10_per_second": {"r²SCAN+rVV10": 11.5, "HSE06-D3(BJ)": 10.8, "rev-vdW-DF2": null, "RPBE": null}}, {"celsius": 400, "log10_per_second": {"r²SCAN+rVV10": 11.6, "HSE06-D3(BJ)": 11.0, "rev-vdW-DF2": null, "RPBE": null}}]}]}, "notes": ["A separate search over sites and conformers found no product of this equation alone that lies more than 0.05 eV below this path's.", "HSE06-D3(BJ)'s exact exchange is on VASP's coarser grid (PRECFOCK = Fast). "], "states": {"about": "All of these are r²SCAN+rVV10's, unless a key names another method. An atom's number is its place in the cell, and a bonded neighbour is any atom within about 1.3 times the sum of the covalent radii, which at a saddle can be a mere contact. Energies count from the surface before the step, with any arriving gas far away. An imaginary wavenumber is from DFT's curvature along a direction that the optimiser's model gave, so its size is roughly a lower limit. Stiff vibrations are the harmonic ones above 1300 cm⁻¹, of the atoms around the reacting bonds alone. A slab's gap and edges are those of the whole thin slab at its k-points, surface states and underside included, so they aren't the material's own. Where a molecule has no bound empty level, its LUMO is a state of its box. The dipole is the whole cell's, and is positive where its positive end is on top. Bader's charges are from VASP's smooth valence density, in basins that critic2 found, and in tests lay up to 0.23 e from those of our DFT code (about 6% of Si's, and 10% of H's). ", "in_order": [{"state": "the surface before the step", "is": "a minimum", "energy_eV": 0.0, "lengths_Å": {"H101–Cl106": 2.53, "O97–H101": 0.97, "Ta105–Cl106": 2.43}, "stiff_vibrations_per_cm": [3711], "bonded_neighbours_Å": {"O97": "H101 0.97, Ga83 1.90, Ta105 2.17", "H101": "O97 0.97", "Ta105": "O66 1.83, O97 2.17, Cl107 2.30, Cl109 2.32, Cl106 2.43, Cl108 2.45", "Cl106": "Ta105 2.43"}, "bader_charges_e": {"O97": -1.3, "H101": 0.67, "Ta105": 2.71, "Cl106": -0.64}, "gap_eV": {"r²SCAN+rVV10": 1.81, "HSE06-D3(BJ)": 2.96}, "band_edges_from_the_vacuum_eV": {"r²SCAN+rVV10": {"highest_filled": -6.53, "lowest_empty": -4.72}, "HSE06-D3(BJ)": {"highest_filled": -7.37, "lowest_empty": -4.41}}, "dipole_e_Å": -0.82}, {"state": "the path's start", "is": "a minimum", "energy_eV": 0.0, "lengths_Å": {"H101–Cl106": 2.55, "O97–H101": 0.97, "Ta105–Cl106": 2.43}}, {"state": "the saddle", "is": "a saddle", "energy_eV": 0.82, "lengths_Å": {"H101–Cl106": 1.41, "O97–H101": 1.42, "Ta105–Cl106": 3.08}, "angles_deg": {"O97–H101–Cl106": 151, "Ta105–Cl106–H101": 53}, "imaginary_wavenumber_per_cm": 271, "stiff_vibrations_per_cm": [1496], "bonded_neighbours_Å": {"O97": "Ga83 1.87, Ta105 1.92", "H101": "Cl106 1.41", "Ta105": "O66 1.80, O97 1.92, Cl107 2.31, Cl109 2.35, Cl108 2.43, Cl106 3.08", "Cl106": "H101 1.41, Ta105 3.08"}, "bader_charges_e": {"O97": -1.2, "H101": 0.47, "Ta105": 2.69, "Cl106": -0.53}, "gap_eV": {"r²SCAN+rVV10": 1.85, "HSE06-D3(BJ)": 3.0}, "dipole_e_Å": -0.84}, {"state": "the path's end", "is": "a minimum", "energy_eV": 0.72, "lengths_Å": {"H101–Cl106": 1.3, "O97–H101": 1.86, "Ta105–Cl106": 4.06}, "stiff_vibrations_per_cm": [2633], "bonded_neighbours_Å": {"O97": "Ta105 1.84, Ga83 1.89", "H101": "Cl106 1.30", "Ta105": "O66 1.83, O97 1.84, Cl107 2.31, Cl109 2.35, Cl108 2.45", "Cl106": "H101 1.30"}, "bader_charges_e": {"O97": -1.17, "H101": 0.37, "Ta105": 2.67, "Cl106": -0.38}, "gap_eV": {"r²SCAN+rVV10": 1.85, "HSE06-D3(BJ)": 2.99}, "dipole_e_Å": -0.8}, {"state": "the surface after the step", "is": "a minimum", "bonded_neighbours_Å": {"O97": "Ta105 1.82, Ga83 1.87", "Ta105": "O97 1.82, O66 1.84, Cl107 2.32, Cl109 2.38, Cl108 2.44"}, "bader_charges_e": {"O97": -1.13, "Ta105": 2.68}, "gap_eV": {"r²SCAN+rVV10": 1.81, "HSE06-D3(BJ)": 2.95}, "band_edges_from_the_vacuum_eV": {"r²SCAN+rVV10": {"highest_filled": -6.61, "lowest_empty": -4.8}, "HSE06-D3(BJ)": {"highest_filled": -7.43, "lowest_empty": -4.48}}, "dipole_e_Å": -0.87}, {"state": "the leaving gas", "is": "a molecule of HCl", "lengths_Å": {"H101–Cl106": 1.28}, "stiff_vibrations_per_cm": [2969], "bonded_neighbours_Å": {"H101": "Cl106 1.28", "Cl106": "H101 1.28"}, "bader_charges_e": {"H101": 0.3, "Cl106": -0.3}, "homo_lumo_gap_eV": {"r²SCAN+rVV10": 7.8, "HSE06-D3(BJ)": 8.31}}]}, "structures": {"about": "Positions in Å of the reacting groups and the atoms that hold them, with the vacuum along +z. The slab is periodic in its plane, so two bonded atoms may be printed a cell apart. The minima and saddles are r²SCAN+rVV10's.", "the path's start": "O66 7.29 6.44 17.80; Ga83 7.06 9.14 15.54; O97 6.18 8.89 17.21; H101 5.58 9.61 17.46; Ta105 5.71 7.14 18.40; Cl106 3.67 8.44 18.68; Cl107 4.93 5.35 19.61; Cl108 4.70 6.25 16.36; Cl109 6.65 8.25 20.21", "the saddle": "O66 7.32 6.26 17.79; Ga83 7.04 9.16 15.53; O97 6.08 8.87 17.11; H101 5.02 9.58 17.73; Ta105 6.05 7.41 18.35; Cl106 3.98 9.66 18.67; Cl107 4.98 6.48 20.18; Cl108 4.38 6.35 16.95; Cl109 7.44 8.66 19.77", "the path's end": "O66 7.32 6.27 17.84; Ga83 7.06 9.17 15.52; O97 6.05 8.95 17.11; H101 5.26 10.45 17.86; Ta105 6.06 7.52 18.27; Cl106 4.63 11.31 18.61; Cl107 4.47 7.25 19.94; Cl108 4.51 6.32 16.79; Cl109 7.48 8.64 19.78"}, "notes_on_the_results": {"doubts": ["Another proposed path, which might be lower, came to nothing in DFT. It reacted in another way first."]}, "run_times": ["search for the lowest product with the learned potential PET-MAD and D3(BJ), 2 runs (109 to 111 atoms): 622 to 711 s each on 16 vCPUs (AMD EPYC).", "first guesses at the step's saddles with the learned potential PET-MAD and D3(BJ), 2 runs (109 to 111 atoms): 308 to 603 s each on 16 vCPUs (AMD EPYC, Intel Xeon).", "relaxations with a learned potential, and not DFT, 2 runs (107 to 109 atoms): 29 to 37 s each on one shared H100.", "checks of the proposed structures with the learned potential PET-MAD and D3(BJ), 3 runs (109 to 111 atoms): 50 to 216 s each on 8 vCPUs (AMD EPYC).", "r²SCAN+rVV10 relaxation in VASP, with the learned potential PET-MAD choosing the steps, 12 runs (105 to 109 atoms): 792 to 3,255 s each on 32 vCPUs (AMD EPYC, Intel Xeon).", "r²SCAN+rVV10 single point in VASP, after a rough start in RPBE, 16 runs (105 to 109 atoms): 598 to 2,747 s each on 32 vCPUs (AMD EPYC, Intel Xeon).", "r²SCAN+rVV10 relaxation of a molecule in VASP, with the learned potential PET-MAD choosing the steps, 2 runs (2 to 6 atoms): 71 to 480 s each on 8 vCPUs (AMD EPYC).", "r²SCAN+rVV10 single point of a molecule in VASP, after a rough start in RPBE, 2 runs (2 to 6 atoms): 89 to 684 s each on 8 vCPUs (AMD EPYC).", "search for the step's paths with the learned potential PET-MAD and D3(BJ) (109 atoms): 5,763 s on 16 vCPUs (AMD EPYC).", "searches for saddles and their ends with a learned potential, and not DFT, 3 runs (109 atoms): 16 to 369 s each on one shared H100.", "turning groups about their bonds, with no energies: 4 s on 4 vCPUs (AMD EPYC).", "r²SCAN+rVV10 search for saddles and their ends in VASP, with the learned potential PET-MAD choosing the steps (109 atoms): 27,710 s on 32 vCPUs (AMD EPYC).", "rev-vdW-DF2 single point of a molecule in VASP, after a rough start in RPBE (2 atoms): 50 s on 8 vCPUs (Intel Xeon).", "RPBE single point of a molecule in VASP, after a rough start in RPBE (2 atoms): 20 s on 8 vCPUs (AMD EPYC).", "HSE06-D3(BJ) single point of a molecule in VASP, after a rough start in RPBE (2 atoms): 38 s on 8 vCPUs (Intel Xeon).", "rev-vdW-DF2 single point in VASP, after a rough start in RPBE, 4 runs (107 to 109 atoms): 752 to 911 s each on 16 vCPUs (AMD EPYC).", "RPBE single point in VASP, after a rough start in RPBE, 4 runs (107 to 109 atoms): 355 to 695 s each on 16 vCPUs (AMD EPYC).", "HSE06-D3(BJ) single point in VASP, after a rough start in RPBE, 4 runs (107 to 109 atoms): 1,226 to 3,393 s each on 32 vCPUs (AMD EPYC, Intel Xeon).", "r²SCAN+rVV10 force constants by finite differences in VASP, 4 runs (107 to 109 atoms): 6,914 to 14,822 s each on 32 vCPUs (AMD EPYC).", "r²SCAN+rVV10 force constants by finite differences in VASP (2 atoms): 302 s on 8 vCPUs (AMD EPYC)."]}